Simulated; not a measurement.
{"film": "amorphous In–Ga–Zn oxide (In:Ga:Zn = 2:2:1)", "defect": "one added H", "method": "Plane-wave PAW DFT in VASP 6.6.1, with the potentials In_d, Ga_d_GW, Zn, O and H, at 450 eV, in a periodic amorphous cell of about 72 metal atoms, made self-consistent at the one k-point (¼, ¼, ¼). Each run begins with a rough one in PBEsol, which in a charged cell gives a BRMIX warning, as it starts from neutral atoms. Every run is a single point at a structure that r²SCAN relaxed in our DFT code, in a cell that a learned potential had quenched. A defect's structure is a minimum from a search about one site. It needn't be the lowest there, nor its charge the stable one. The cell has one defect for about 100 O, and a uniform background cancels any charge. Its O are matched to the perfect film's by the least movement, which also names any vacant site, and a distance from the defect is from the nearest of that site and its H. r²SCAN and LAK are meta-GGAs, and HSE06 is a screened hybrid. A quadrupole coupling, as NMR sees it, is C_Q = eQV_zz/h, where V_zz is the largest principal value in size of the electric field gradient at the nucleus, with the atoms at rest and no spin. η is that tensor's asymmetry, from 0 to 1, and near 1 the sign of C_Q means little. Q is 2.85783 for ²H, −25.58 for ¹⁷O, 772 for ¹¹⁵In, 107 for ⁷¹Ga and 122 for ⁶⁷Zn, in mb (Pyykkö, Mol. Phys. 116, 1328, 2018), the last good to 8%. The cores are frozen, so their polarisation is left out. The atoms described are any H, any hydroxyl's O, the nearest metal to any H on metal and, where electrons are trapped, the nearby metal or pair of metals whose spheres gain most s electrons in r²SCAN. Beside an H, those must also match the metals that hold the electrons in our DFT code. If that leaves no O or no metal, the most changed one is added, which is that within 4 Å whose 1s level the defect moves most, up or down. In, Ga and Zn count as bonded to O within 2.65, 2.35 and 2.5 Å, and to H within 2.45, 2.2 and 2.25, and H to O within 1.3. Sites with no such form, which can be most of them, give no value. Two sites that lead to one form count once, and a quantity is over those that have it in all its methods.", "film's_making": "The film is modelled by 8 cubic, periodic and stoichiometric cells of 168 atoms, with no surface and no hydrogen of their own. A learned potential cooled each from a melt, at 10 K/ps from 1,900 to 700 K, at no pressure. r²SCAN relaxed the cells to zero pressure, though a cube keeps a shear stress of about 1 GPa, and aged them: it put a vacancy (neutral, and +2) or a proton at each O, or a hydride beside each metal atom, relaxed, undid that and relaxed again, and kept any form that was over 0.04 eV lower with no O–O or metal–metal bond. A wider search can still find lower ones. A sputtered or ALD film isn't made so, and its structure may differ.", "known_errors": "Against PySCF's r²SCAN with all electrons in 11 small molecules, the gradients at In, Ga and Zn were on average 10 to 12% too small with the usual potentials, and 2 to 4% with semicore ones, which free the next s and p shells. With either they were about 4% too small at O, and 3% too large at H. In four cells of amorphous InGaZnO₄, semicore potentials raised In's by 10%, Ga's by 9% and Zn's by 4%. No value here is corrected for that. In five defects' cells with the usual potentials, a cutoff of 600 eV or four k-points moved an element's in r²SCAN by under 1% on average. No larger cell was tried, and no second code has repeated a film.", "lab_check": "Against seven measured couplings of Zn, Ga and O in crystalline oxides and hydroxides, r²SCAN's median miss was 20%, which misses our bar of 15%, LAK's 20% and HSE06's 18%. r²SCAN's were 20 to 26% too small at three Ga, 43% at the one Zn, and up to 17% too large at three O. With semicore potentials, which we tried afterwards, its median miss was 18%. We found none at In or H, or in a film.", "summary_of": "Quadrupole couplings", "density_g/cm³": 5.88, "cells": 8, "the size of ²H's C_Q at a hydroxyl's H at charge +1, in MHz": {"values": 33, "how_many_of_those_are_of_a_form_that": {"leaves a lasting rearrangement of the film": 10, "lies over another that a wider search found at its site": 3}, "mean": {"r²SCAN": 0.232, "LAK": 0.231, "HSE06": 0.233}, "standard_deviation": {"r²SCAN": 0.042, "LAK": 0.043, "HSE06": 0.042}, "most": {"r²SCAN": 0.298, "LAK": 0.299, "HSE06": 0.3}, "mean_by_the_atom's_neighbours,_or_for_a_hydroxyl's_H_by_its_O's": {"Ga2 (3 values)": {"r²SCAN": 0.206, "LAK": 0.204, "HSE06": 0.207}, "GaZn (3 values)": {"r²SCAN": 0.259, "LAK": 0.258, "HSE06": 0.26}, "In2Ga (3 values)": {"r²SCAN": 0.256, "LAK": 0.256, "HSE06": 0.258}, "In2Zn (4 values)": {"r²SCAN": 0.24, "LAK": 0.239, "HSE06": 0.242}, "In3 (4 values)": {"r²SCAN": 0.218, "LAK": 0.217, "HSE06": 0.22}, "InGa (5 values)": {"r²SCAN": 0.179, "LAK": 0.176, "HSE06": 0.179}, "InGaZn (4 values)": {"r²SCAN": 0.264, "LAK": 0.264, "HSE06": 0.266}, "InZn (3 values)": {"r²SCAN": 0.249, "LAK": 0.248, "HSE06": 0.25}}}, "the size of ²H's C_Q at a hydroxyl's H at charge −1 (with two electrons trapped on metals), in MHz": {"values": 33, "how_many_of_those_are_of_a_form_that": {"is shallow in r²SCAN, and may ionise in a larger cell": 10, "is of a sort that in HSE06 is almost never as stable as charge +1, except in Ga-rich films with no In": 33, "leaves a lasting rearrangement of the film": 14, "lies over another that a wider search found at its site": 7, "relaxes to another structure in HSE06": 4}, "mean": {"r²SCAN": 0.238, "LAK": 0.236, "HSE06": 0.239}, "standard_deviation": {"r²SCAN": 0.043, "LAK": 0.044, "HSE06": 0.044}, "least": {"r²SCAN": 0.116, "LAK": 0.11, "HSE06": 0.115}, "most": {"r²SCAN": 0.31, "LAK": 0.311, "HSE06": 0.313}, "mean_by_the_atom's_neighbours,_or_for_a_hydroxyl's_H_by_its_O's": {"In2 (5 values)": {"r²SCAN": 0.253, "LAK": 0.252, "HSE06": 0.254}, "In2Ga (4 values)": {"r²SCAN": 0.249, "LAK": 0.248, "HSE06": 0.25}, "In2Zn (5 values)": {"r²SCAN": 0.233, "LAK": 0.232, "HSE06": 0.235}, "In3 (6 values)": {"r²SCAN": 0.218, "LAK": 0.216, "HSE06": 0.219}, "InGa (4 values)": {"r²SCAN": 0.248, "LAK": 0.248, "HSE06": 0.25}, "InGaZn (4 values)": {"r²SCAN": 0.254, "LAK": 0.253, "HSE06": 0.256}}}, "the size of ²H's C_Q at an H on metal at charge −1, in MHz": {"values": 32, "how_many_of_those_are_of_a_form_that": {"is of a sort that usually isn't the lowest at this charge": 32, "leaves a lasting rearrangement of the film": 12, "relaxes to another structure in HSE06": 1}, "mean": {"r²SCAN": 0.055, "LAK": 0.058, "HSE06": 0.057}, "standard_deviation": {"r²SCAN": 0.017, "LAK": 0.017, "HSE06": 0.017}, "least": {"r²SCAN": 0.014, "LAK": 0.014, "HSE06": 0.015}, "most": {"r²SCAN": 0.086, "LAK": 0.089, "HSE06": 0.088}, "mean_by_the_atom's_neighbours,_or_for_a_hydroxyl's_H_by_its_O's": {"Ga (4 values)": {"r²SCAN": 0.075, "LAK": 0.078, "HSE06": 0.076}, "GaZn (3 values)": {"r²SCAN": 0.057, "LAK": 0.059, "HSE06": 0.059}, "In (4 values)": {"r²SCAN": 0.057, "LAK": 0.06, "HSE06": 0.058}, "In2 (8 values)": {"r²SCAN": 0.055, "LAK": 0.058, "HSE06": 0.057}, "InGa (4 values)": {"r²SCAN": 0.056, "LAK": 0.058, "HSE06": 0.058}, "InZn (5 values)": {"r²SCAN": 0.059, "LAK": 0.061, "HSE06": 0.061}}}, "the size of ¹¹⁵In's C_Q at a metal with a share of the trapped electrons at charge −1 (with two electrons trapped on metals), in MHz": {"values": 40, "how_many_of_those_are_of_a_form_that": {"is shallow in r²SCAN, and may ionise in a larger cell": 13, "is of a sort that in HSE06 is almost never as stable as charge +1, except in Ga-rich films with no In": 40, "leaves a lasting rearrangement of the film": 15, "lies over another that a wider search found at its site": 9, "relaxes to another structure in HSE06": 5}, "mean": {"r²SCAN": 264, "LAK": 273, "HSE06": 282}, "standard_deviation": {"r²SCAN": 83, "LAK": 85, "HSE06": 89}, "least": {"r²SCAN": 114, "LAK": 106}, "most": {"r²SCAN": 468, "LAK": 481, "HSE06": 496}, "mean_by_the_atom's_neighbours,_or_for_a_hydroxyl's_H_by_its_O's": {"3 O (10 values)": {"r²SCAN": 306, "LAK": 315, "HSE06": 325}, "4 O (19 values)": {"r²SCAN": 268, "LAK": 277, "HSE06": 286}, "5 O (11 values)": {"r²SCAN": 219, "LAK": 228, "HSE06": 235}}}, "the size of ¹¹⁵In's C_Q at the most changed metal within 4 Å at charge +1, in MHz": {"values": 11, "how_many_of_those_are_of_a_form_that": {"leaves a lasting rearrangement of the film": 5, "lies over another that a wider search found at its site": 3}, "mean": {"r²SCAN": 242, "LAK": 240, "HSE06": 256}, "standard_deviation": {"r²SCAN": 94, "LAK": 94, "HSE06": 100}, "most": {"r²SCAN": 373, "LAK": 370, "HSE06": 396}, "mean_by_the_atom's_neighbours,_or_for_a_hydroxyl's_H_by_its_O's": {"6 O (4 values)": {"r²SCAN": 231, "LAK": 230, "HSE06": 244}}}, "the size of ¹¹⁵In's C_Q at the nearest metal to an H on metal at charge −1, in MHz": {"values": 15, "how_many_of_those_are_of_a_form_that": {"is of a sort that usually isn't the lowest at this charge": 15, "leaves a lasting rearrangement of the film": 5, "relaxes to another structure in HSE06": 1}, "mean": {"r²SCAN": 232, "LAK": 230, "HSE06": 243}, "standard_deviation": {"r²SCAN": 132, "LAK": 131, "HSE06": 139}, "least": {"r²SCAN": 68, "LAK": 66, "HSE06": 70}, "most": {"r²SCAN": 544, "LAK": 539, "HSE06": 571}, "mean_by_the_atom's_neighbours,_or_for_a_hydroxyl's_H_by_its_O's": {"4 O and 1 H (5 values)": {"r²SCAN": 254, "LAK": 251, "HSE06": 267}, "5 O and 1 H (8 values)": {"r²SCAN": 197, "LAK": 196, "HSE06": 205}}}, "the size of ¹⁷O's C_Q at a hydroxyl's O at charge +1, in MHz": {"values": 33, "how_many_of_those_are_of_a_form_that": {"leaves a lasting rearrangement of the film": 10, "lies over another that a wider search found at its site": 3}, "mean": {"r²SCAN": 5.52, "LAK": 5.63, "HSE06": 5.6}, "standard_deviation": {"r²SCAN": 0.94, "LAK": 0.91, "HSE06": 0.95}, "least": {"r²SCAN": 2.76, "LAK": 2.82, "HSE06": 2.83}, "most": {"r²SCAN": 7.32, "LAK": 7.25, "HSE06": 7.39}, "mean_by_the_atom's_neighbours,_or_for_a_hydroxyl's_H_by_its_O's": {"Ga2 (3 values)": {"r²SCAN": 5.76, "LAK": 5.67, "HSE06": 5.89}, "GaZn (3 values)": {"r²SCAN": 6.36, "LAK": 6.4, "HSE06": 6.44}, "In2Ga (3 values)": {"r²SCAN": 5.73, "LAK": 5.92, "HSE06": 5.73}, "In2Zn (4 values)": {"r²SCAN": 5.41, "LAK": 5.67, "HSE06": 5.44}, "In3 (4 values)": {"r²SCAN": 4.3, "LAK": 4.54, "HSE06": 4.31}, "InGa (5 values)": {"r²SCAN": 5.55, "LAK": 5.4, "HSE06": 5.72}, "InGaZn (4 values)": {"r²SCAN": 5.62, "LAK": 5.9, "HSE06": 5.63}, "InZn (3 values)": {"r²SCAN": 6.14, "LAK": 6.1, "HSE06": 6.27}}}, "the size of ¹⁷O's C_Q at a hydroxyl's O at charge −1 (with two electrons trapped on metals), in MHz": {"values": 33, "how_many_of_those_are_of_a_form_that": {"is shallow in r²SCAN, and may ionise in a larger cell": 10, "is of a sort that in HSE06 is almost never as stable as charge +1, except in Ga-rich films with no In": 33, "leaves a lasting rearrangement of the film": 14, "lies over another that a wider search found at its site": 7, "relaxes to another structure in HSE06": 4}, "mean": {"r²SCAN": 5.38, "LAK": 5.57, "HSE06": 5.44}, "standard_deviation": {"r²SCAN": 1.11, "LAK": 1.11, "HSE06": 1.11}, "least": {"r²SCAN": 1.76, "LAK": 2.03, "HSE06": 1.85}, "most": {"r²SCAN": 7.24, "LAK": 7.55, "HSE06": 7.29}, "mean_by_the_atom's_neighbours,_or_for_a_hydroxyl's_H_by_its_O's": {"In2 (5 values)": {"r²SCAN": 5.97, "LAK": 6.2, "HSE06": 6.01}, "In2Ga (4 values)": {"r²SCAN": 5.62, "LAK": 5.89, "HSE06": 5.61}, "In2Zn (5 values)": {"r²SCAN": 4.94, "LAK": 5.22, "HSE06": 4.99}, "In3 (6 values)": {"r²SCAN": 4.9, "LAK": 5.08, "HSE06": 4.95}, "InGa (4 values)": {"r²SCAN": 6.23, "LAK": 6.15, "HSE06": 6.38}, "InGaZn (4 values)": {"r²SCAN": 5.29, "LAK": 5.62, "HSE06": 5.3}}}, "the size of ¹⁷O's C_Q at the most changed O within 4 Å at charge −1, in MHz": {"values": 32, "how_many_of_those_are_of_a_form_that": {"is of a sort that usually isn't the lowest at this charge": 32, "leaves a lasting rearrangement of the film": 12, "relaxes to another structure in HSE06": 1}, "mean": {"r²SCAN": 4.05, "LAK": 3.79, "HSE06": 4.22}, "standard_deviation": {"r²SCAN": 1.41, "LAK": 1.33, "HSE06": 1.44}, "least": {"r²SCAN": 1.38, "LAK": 1.23, "HSE06": 1.47}, "most": {"r²SCAN": 6.19, "LAK": 5.79, "HSE06": 6.42}, "mean_by_the_atom's_neighbours,_or_for_a_hydroxyl's_H_by_its_O's": {"In2Ga (3 values)": {"r²SCAN": 4.94, "LAK": 4.61, "HSE06": 5.15}, "In3 (3 values)": {"r²SCAN": 4.98, "LAK": 4.61, "HSE06": 5.23}, "In3Ga (3 values)": {"r²SCAN": 1.97, "LAK": 1.85, "HSE06": 2.08}, "In4 (3 values)": {"r²SCAN": 2.61, "LAK": 2.4, "HSE06": 2.77}, "InGa2 (3 values)": {"r²SCAN": 4.97, "LAK": 4.69, "HSE06": 5.15}, "InGaZn (4 values)": {"r²SCAN": 4.52, "LAK": 4.27, "HSE06": 4.68}}}, "the size of ⁶⁷Zn's C_Q at a metal with a share of the trapped electrons at charge −1 (with two electrons trapped on metals), in MHz": {"values": 6, "how_many_of_those_are_of_a_form_that": {"leaves a lasting rearrangement of the film": 3, "is of a sort that in HSE06 is almost never as stable as charge +1, except in Ga-rich films with no In": 6, "is shallow in r²SCAN, and may ionise in a larger cell": 3, "lies over another that a wider search found at its site": 1, "relaxes to another structure in HSE06": 1}, "mean": {"r²SCAN": 23.5, "LAK": 24.4, "HSE06": 24.4}, "standard_deviation": {"r²SCAN": 9.9, "LAK": 10.0, "HSE06": 10.1}, "most": {"r²SCAN": 32.1, "LAK": 32.9, "HSE06": 33.0}}, "the size of ⁶⁷Zn's C_Q at the most changed metal within 4 Å at charge +1, in MHz": {"values": 11, "how_many_of_those_are_of_a_form_that": {"leaves a lasting rearrangement of the film": 2}, "mean": {"r²SCAN": 24.0, "LAK": 24.4, "HSE06": 24.8}, "standard_deviation": {"r²SCAN": 6.6, "LAK": 6.6}, "least": {"r²SCAN": 12.6, "LAK": 12.9, "HSE06": 13.1}, "most": {"HSE06": 34.9}}, "the size of ⁶⁷Zn's C_Q at the nearest metal to an H on metal at charge −1, in MHz": {"values": 7, "how_many_of_those_are_of_a_form_that": {"leaves a lasting rearrangement of the film": 3, "is of a sort that usually isn't the lowest at this charge": 7}, "mean": {"r²SCAN": 21.9, "LAK": 22.3, "HSE06": 22.6}, "standard_deviation": {"r²SCAN": 15.1, "LAK": 15.3, "HSE06": 15.2}, "least": {"r²SCAN": 10.7, "LAK": 10.7, "HSE06": 11.1}, "most": {"r²SCAN": 53.8, "LAK": 54.8, "HSE06": 54.5}}, "the size of ⁷¹Ga's C_Q at a metal with a share of the trapped electrons at charge −1 (with two electrons trapped on metals), in MHz": {"values": 10, "how_many_of_those_are_of_a_form_that": {"is of a sort that in HSE06 is almost never as stable as charge +1, except in Ga-rich films with no In": 10, "leaves a lasting rearrangement of the film": 3, "is shallow in r²SCAN, and may ionise in a larger cell": 3, "lies over another that a wider search found at its site": 2, "relaxes to another structure in HSE06": 2}, "mean": {"r²SCAN": 22.6, "LAK": 24.1, "HSE06": 23.7}, "standard_deviation": {"r²SCAN": 6.3, "LAK": 6.2, "HSE06": 6.4}, "most": {"r²SCAN": 33.5, "LAK": 35.3, "HSE06": 34.9}}, "the size of ⁷¹Ga's C_Q at the most changed metal within 4 Å at charge +1, in MHz": {"values": 11, "how_many_of_those_are_of_a_form_that": {"leaves a lasting rearrangement of the film": 3}, "mean": {"r²SCAN": 21.5, "LAK": 21.7, "HSE06": 22.4}, "standard_deviation": {"r²SCAN": 8.3, "LAK": 8.4, "HSE06": 8.7}, "least": {"r²SCAN": 12.6, "LAK": 12.7, "HSE06": 13.1}, "most": {"r²SCAN": 39.5, "LAK": 39.8, "HSE06": 41.3}, "mean_by_the_atom's_neighbours,_or_for_a_hydroxyl's_H_by_its_O's": {"4 O (8 values)": {"r²SCAN": 22.9, "LAK": 23.1, "HSE06": 23.8}, "5 O (3 values)": {"r²SCAN": 17.9, "LAK": 18.1, "HSE06": 18.6}}}, "the size of ⁷¹Ga's C_Q at the nearest metal to an H on metal at charge −1, in MHz": {"values": 10, "how_many_of_those_are_of_a_form_that": {"is of a sort that usually isn't the lowest at this charge": 10, "leaves a lasting rearrangement of the film": 4}, "mean": {"r²SCAN": 18.3, "LAK": 18.3, "HSE06": 18.7}, "standard_deviation": {"r²SCAN": 6.0, "LAK": 5.9, "HSE06": 6.1}, "least": {"r²SCAN": 10.8, "LAK": 10.8, "HSE06": 11.3}, "most": {"r²SCAN": 29.2, "LAK": 29.2, "HSE06": 29.9}, "mean_by_the_atom's_neighbours,_or_for_a_hydroxyl's_H_by_its_O's": {"3 O and 1 H (3 values)": {"r²SCAN": 19.7, "LAK": 19.6, "HSE06": 20.1}, "4 O and 1 H (6 values)": {"r²SCAN": 18.2, "LAK": 18.3, "HSE06": 18.7}}}}